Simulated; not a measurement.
{"formula": "Sc2Nb4Al3C3", "space_group": "C2/c", "property": "relaxed structure and formation energy", "method": {"name": "r²SCAN", "program": "dft", "known_error": "On alloys and other crystals with few anions or none in our tests, it missed measured formation enthalpies by 0.05 eV per atom and volumes by 1.5% on average. Its competing phases and elements may have used any of our builds. Put on one zero, their energies agreed within 0.13 meV per atom in nine of ten, but about one magnetic run in fifty ended in another state."}, "notes": ["A learned potential took the relaxation's first steps, and DFT finished it. No distortion of lower symmetry was looked for, except any that an order of spins or orbitals brings, so the crystal may be unstable against one.", "The hull is built from a list of measured and predicted phases of these elements, in the same method. Most of those were relaxed by a learned potential and then loosely by DFT, which in a few left the potential's cell as it was.", "In our tests the cohesive energies of 22 transition metals missed by 0.4 eV per atom on average, and a compound carries its elements' errors in proportion.", "The states at the Fermi level are averaged over about 0.1 eV.", "A label such as Nb1 counts that element's sites, in the structure's order.", "The formation energy is relative to hcp Sc (ferromagnetic in r²SCAN, unlike the real metal; the moments lower that metal by about 40 meV per Sc atom), bcc Nb, fcc Al and graphite.", "Our list of phases has no other structure of this formula, so none was compared."], "values": {"formation_energy_eV_per_atom": -0.655, "energy_above_hull_meV_per_atom": 0, "cohesive_energy_eV_per_atom": 6.27, "band_gap_eV": 0.0, "states_at_fermi_level_per_eV_per_atom": 0.53, "unenhanced_sommerfeld_coefficient_mJ_per_K2_per_mol_of_atoms": 1.25, "density_g_per_cm3": 5.2, "volume_Å3_per_atom": 15.4, "magnetic_order": "none", "dimensions_of_bonding": 3, "is_polar": false, "nearest_neighbours_Å": {"Nb–C": 2.15, "Sc–C": 2.32, "Al–Al": 2.76}, "neighbours": {"Sc": "3 C (2 at 2.32 and 1 at 2.35 Å), 8 Nb (2 at 3.12, 2 at 3.14 and 4 at 3.23 Å), 6 Al at 3.33 to 3.62 Å and 1 Sc at 3.34 Å", "Nb1 and Nb2": "3 C at 2.15 to 2.19 Å, 3 Al at 2.84 to 2.86 Å, 5 Nb at 2.97 to 3.22 Å and 4 Sc at 3.12 to 3.23 Å", "Al1": "4 Al at 2.76 Å, 4 Nb (2 at 2.85 and 2 at 2.86 Å) and 4 Sc (2 at 3.39 and 2 at 3.53 Å)", "Al2": "4 Al at 2.76 Å, 4 Nb (3 at 2.84 and 1 at 2.85 Å) and 3 Sc (1 at 3.33, 1 at 3.39 and 1 at 3.51 Å)", "C1 and C2": "4 Nb at 2.15 to 2.19 Å and 2 Sc at 2.32 to 2.35 Å [CNb₄Sc₂ octahedron, angles 86 to 96°]"}, "lowest_mixture_of_other_formulas": [{"formula": "Nb3Al2C", "space_group": "P4_132", "share_of_atoms": 0.349, "formation_energy_eV_per_atom": -0.555, "structure_is_from": "the Materials Project"}, {"formula": "Sc2Nb4C5", "space_group": "P-1", "share_of_atoms": 0.346, "formation_energy_eV_per_atom": -0.774, "structure_is_from": "our own calculations"}, {"formula": "Sc3AlC", "space_group": "Pm-3m", "share_of_atoms": 0.173, "formation_energy_eV_per_atom": -0.695, "structure_is_from": "the Materials Project"}, {"formula": "NbAl3", "space_group": "I4/mmm", "share_of_atoms": 0.132, "formation_energy_eV_per_atom": -0.481, "structure_is_from": "the Materials Project"}], "energy_above_that_mixture_meV_per_atom": -10}, "structure": {"cell": {"a": 9.55, "b": 5.512, "c": 14.422, "beta": 103.23}, "sites": [["Sc", "8f", 0.0451, 0.0802, 0.8991], ["Nb", "8f", 0.1114, 0.4085, 0.0821], ["Nb", "8f", 0.2257, 0.4199, 0.418], ["Al", "4e", 0, 0.4359, 0.25], ["Al", "8f", 0.2399, 0.154, 0.2513], ["C", "4c", 0.25, 0.25, 0], ["C", "8f", 0.0846, 0.2536, 0.5]], "relaxed_in": "r²SCAN", "before_relaxation": {"source": "a calculated one from the Open Quantum Materials Database", "space_group": "C2/c", "cell": {"a": 9.583, "b": 5.53, "c": 14.456, "beta": 103.22}, "sites": [["Sc", "8f", 0.0454, 0.0806, 0.8989], ["Nb", "8f", 0.1115, 0.4086, 0.0824], ["Nb", "8f", 0.2254, 0.4197, 0.4176], ["Al", "4e", 0, 0.4329, 0.25], ["Al", "8f", 0.2407, 0.1542, 0.2513], ["C", "4c", 0.25, 0.25, 0], ["C", "8f", 0.0842, 0.2524, 0.5]]}}, "notes_on_the_results": {"notes": ["Through its 3 C, Sc shares edges with 1 Sc and 2 Nb, and corners with 1 Sc (Sc–C–Sc 180°) and 8 Nb. Through its 3 C, each Nb shares edges with 1 Sc and 2 Nb, and corners with 4 Sc and 5 Nb (Nb–C–Nb 92 to 180°). That count leaves out Al.", "The relaxed crystal is itself among the listed phases, one from OQMD.", "No lower state came from starting with parallel or opposed spins."]}, "run_times": {"relaxation_and_ground_state": ["The learned potential PET-MAD, first guess at the structure, which DFT may not use (24 atoms): 17 s on 4 vCPUs (AMD EPYC).", "r²SCAN single point, 13 runs: from 9 s (24 atoms, 98 k-points, light settings) to 44 s (48 atoms, 60 k-points, spin-polarised, light settings) on 16 vCPUs (AMD EPYC), summing to 4.2 min.", "r²SCAN relaxation (24 atoms, 120 k-points, 5 steps): 24 s on 16 vCPUs (AMD EPYC).", "r²SCAN single point with band energies (24 atoms, 120 k-points, bands at 164 k-points): 30 s on 16 vCPUs (AMD EPYC).", "Together these used 83 vCPU-minutes."]}}